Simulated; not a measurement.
{"series": "The ions of MO(NH2), in the gas", "what_changes": "the central atom, M", "about": "These values are gathered from the members' own records, and the series may have further members that aren't given here. A pair of members is compared in the methods that have both. The methods disagree on it if two put it in opposite orders, each by more than any stated margin, and it's otherwise too close to tell if one is within that margin. Signs are counted likewise. A percentage is null where the mean size is within the margin. Agreement between methods doesn't show that they're right.", "quantities": [{"quantity": "the vertical ionisation energy, in eV", "methods_and_checks": ["Single points in PySCF, in a triple-zeta basis with diffuse functions (quadruple zeta for CCSD(T)), on ωB97X-D3(BJ) structures, with a shared spin–orbit shift and, unless the value is vertical, zero-point energy. A member may never have been made. The check that follows covers only the members that are marked as within it. On 24 measured vertical ionisation energies of transition metals' compounds (d⁰ and d¹⁰ halides and oxides, metallocenes and two carbonyls), ωB97M-V is off by a mean of 0.22 eV (2.3%), which passes the limit of 5% that was set beforehand, as do its trends."], "members": [{"member": "VO(NH2)", "note": "In ωB97M-V, VO(NH2)⁺ at the neutral's structure is a mixture of spins (⟨S²⟩ is 0.92, against 0.75 for a pure doublet), and no energy is corrected for that.", "ωB97M-V": 8.06, "PBE0-D3(BJ)": 7.97, "r²SCAN-D4": 7.69, "B2GP-PLYP-D3(BJ)": 8.36, "CCSD(T)": 7.84}, {"member": "NbO(NH2)", "ωB97M-V": 7.06, "PBE0-D3(BJ)": 7.12, "r²SCAN-D4": 7.09, "B2GP-PLYP-D3(BJ)": 6.95, "CCSD(T)": 7.0}, {"member": "TaO(NH2)", "note": "In ωB97M-V, TaO(NH2) is a mixture of spins (⟨S²⟩ is 0.21, against 0.00 for a pure singlet), and no energy is corrected for that.", "ωB97M-V": 7.37, "PBE0-D3(BJ)": 7.22, "r²SCAN-D4": 7.15, "B2GP-PLYP-D3(BJ)": 7.11, "CCSD(T)": 7.33}, {"member": "MoO(NH2)", "ωB97M-V": 7.66, "PBE0-D3(BJ)": 7.76, "r²SCAN-D4": 7.82, "B2GP-PLYP-D3(BJ)": 7.58, "CCSD(T)": 7.72}, {"member": "WO(NH2)", "ωB97M-V": 8.27, "PBE0-D3(BJ)": 8.32, "r²SCAN-D4": 8.24, "B2GP-PLYP-D3(BJ)": 8.13, "CCSD(T)": 8.22}, {"member": "ReO(NH2)", "ωB97M-V": 8.12, "PBE0-D3(BJ)": 7.88, "r²SCAN-D4": 7.81, "B2GP-PLYP-D3(BJ)": 7.9, "CCSD(T)": 7.92}], "agreement": {"margin": 0.05, "all methods": {"on_each_member's_sign": {"agree": 6, "disagree": 0}, "on_each_pair's_order": {"agree": 11, "disagree": 3, "too_close_to_tell": 1}}, "PBE0-D3(BJ) against ωB97M-V": {"on_each_member's_sign": {"agree": 6, "disagree": 0}, "on_each_pair's_order": {"agree": 14, "disagree": 1}, "mean_difference": -0.045, "mean_absolute_difference_as_percent_of_the_mean_size": 1.5, "mean_absolute_difference_in_changes_between_members_as_percent_of_their_mean_size": 28.4}, "r²SCAN-D4 against ωB97M-V": {"on_each_member's_sign": {"agree": 6, "disagree": 0}, "on_each_pair's_order": {"agree": 13, "disagree": 1, "too_close_to_tell": 1}, "mean_difference": -0.123, "mean_absolute_difference_as_percent_of_the_mean_size": 2.4, "mean_absolute_difference_in_changes_between_members_as_percent_of_their_mean_size": 44.4}, "B2GP-PLYP-D3(BJ) against ωB97M-V": {"on_each_member's_sign": {"agree": 6, "disagree": 0}, "on_each_pair's_order": {"agree": 13, "disagree": 2}, "mean_difference": -0.085, "mean_absolute_difference_as_percent_of_the_mean_size": 2.4, "mean_absolute_difference_in_changes_between_members_as_percent_of_their_mean_size": 37.4}, "CCSD(T) against ωB97M-V": {"on_each_member's_sign": {"agree": 6, "disagree": 0}, "on_each_pair's_order": {"agree": 15, "disagree": 0}, "mean_difference": -0.085, "mean_absolute_difference_as_percent_of_the_mean_size": 1.4, "mean_absolute_difference_in_changes_between_members_as_percent_of_their_mean_size": 21.7}}}, {"quantity": "the adiabatic ionisation energy, in eV", "methods_and_checks": ["Single points in PySCF, in a triple-zeta basis with diffuse functions (quadruple zeta for CCSD(T)), on ωB97X-D3(BJ) structures, with a shared spin–orbit shift and, unless the value is vertical, zero-point energy. A member may never have been made. Each ion has the lowest form that any start reached. Other isomers weren't searched for, and may lie lower. The check that follows covers only the members that are marked as within it. On 23 measured adiabatic ionisation energies of transition metals' compounds (small oxides, carbonyls, Cp compounds and three monofluorides), ωB97M-V is off by a mean of 0.22 eV (2.9%), which passes the limit of 5% that was set beforehand, as do its trends."], "members": [{"member": "VO(NH2)", "note": "In the reference determinant of B2GP-PLYP-D3(BJ), VO(NH2)⁺ is a mixture of spins (⟨S²⟩ is 1.00, against 0.75 for a pure doublet), which makes B2GP-PLYP-D3(BJ) less sure.", "ωB97M-V": 7.52, "PBE0-D3(BJ)": 7.44, "r²SCAN-D4": 7.17, "B2GP-PLYP-D3(BJ)": 7.24, "CCSD(T)": 7.22}, {"member": "NbO(NH2)", "ωB97M-V": 6.83, "PBE0-D3(BJ)": 6.87, "r²SCAN-D4": 6.85, "B2GP-PLYP-D3(BJ)": 6.73, "CCSD(T)": 6.77}, {"member": "TaO(NH2)", "note": "In ωB97M-V, TaO(NH2) is a mixture of spins (⟨S²⟩ is 0.21, against 0.00 for a pure singlet), and no energy is corrected for that.", "ωB97M-V": 7.28, "PBE0-D3(BJ)": 7.11, "r²SCAN-D4": 7.06, "B2GP-PLYP-D3(BJ)": 7.05, "CCSD(T)": 7.28}, {"member": "MoO(NH2)", "ωB97M-V": 7.54, "PBE0-D3(BJ)": 7.64, "r²SCAN-D4": 7.72, "B2GP-PLYP-D3(BJ)": 7.52, "CCSD(T)": 7.66}, {"member": "WO(NH2)", "note": "The singlet of WO(NH2)⁺ lies too close to its triplet to be sure of its spin.", "ωB97M-V": 7.7, "PBE0-D3(BJ)": 7.67, "r²SCAN-D4": 7.6, "B2GP-PLYP-D3(BJ)": 7.54, "CCSD(T)": 7.68}, {"member": "ReO(NH2)", "ωB97M-V": 8.08, "PBE0-D3(BJ)": 7.85, "r²SCAN-D4": 7.79, "B2GP-PLYP-D3(BJ)": 7.89, "CCSD(T)": 7.93}], "agreement": {"margin": 0.05, "all methods": {"on_each_member's_sign": {"agree": 6, "disagree": 0}, "on_each_pair's_order": {"agree": 12, "disagree": 2, "too_close_to_tell": 1}}, "PBE0-D3(BJ) against ωB97M-V": {"on_each_member's_sign": {"agree": 6, "disagree": 0}, "on_each_pair's_order": {"agree": 13, "disagree": 0, "too_close_to_tell": 2}, "mean_difference": -0.0617, "mean_absolute_difference_as_percent_of_the_mean_size": 1.4, "mean_absolute_difference_in_changes_between_members_as_percent_of_their_mean_size": 30.9}, "r²SCAN-D4 against ωB97M-V": {"on_each_member's_sign": {"agree": 6, "disagree": 0}, "on_each_pair's_order": {"agree": 13, "disagree": 1, "too_close_to_tell": 1}, "mean_difference": -0.127, "mean_absolute_difference_as_percent_of_the_mean_size": 2.6, "mean_absolute_difference_in_changes_between_members_as_percent_of_their_mean_size": 49.1}, "B2GP-PLYP-D3(BJ) against ωB97M-V": {"on_each_member's_sign": {"agree": 6, "disagree": 0}, "on_each_pair's_order": {"agree": 13, "disagree": 0, "too_close_to_tell": 2}, "mean_difference": -0.163, "mean_absolute_difference_as_percent_of_the_mean_size": 2.2, "mean_absolute_difference_in_changes_between_members_as_percent_of_their_mean_size": 22.8}, "CCSD(T) against ωB97M-V": {"on_each_member's_sign": {"agree": 6, "disagree": 0}, "on_each_pair's_order": {"agree": 12, "disagree": 1, "too_close_to_tell": 2}, "mean_difference": -0.0683, "mean_absolute_difference_as_percent_of_the_mean_size": 1.4, "mean_absolute_difference_in_changes_between_members_as_percent_of_their_mean_size": 34.4}}}, {"quantity": "the adiabatic electron affinity, in eV", "methods_and_checks": ["Single points in PySCF, in a triple-zeta basis with diffuse functions (quadruple zeta for CCSD(T)), on ωB97X-D3(BJ) structures, with a shared spin–orbit shift and, unless the value is vertical, zero-point energy. A member may never have been made. Each ion has the lowest form that any start reached. Other isomers weren't searched for, and may lie lower. The check that follows covers only the members that are marked as within it. On 36 measured adiabatic electron affinities of transition metals' compounds (mostly oxides and carbonyls, with only two halides), ωB97M-V is off by a mean of 0.20 eV (9.8%), which passes the limit of 12% that was set beforehand, as do its trends."], "members": [{"member": "VO(NH2)", "ωB97M-V": 1.18, "PBE0-D3(BJ)": 1.3, "r²SCAN-D4": 1.36, "B2GP-PLYP-D3(BJ)": 1.18, "CCSD(T)": 1.31}, {"member": "NbO(NH2)", "note": "The doublet of NbO(NH2)⁻ lies too close to its quartet to be sure of its spin.", "ωB97M-V": 0.99, "PBE0-D3(BJ)": 1.0, "r²SCAN-D4": 0.97, "B2GP-PLYP-D3(BJ)": 0.9, "CCSD(T)": 1.04}, {"member": "TaO(NH2)", "note": "In ωB97M-V, TaO(NH2) is a mixture of spins (⟨S²⟩ is 0.21, against 0.00 for a pure singlet), and no energy is corrected for that.", "ωB97M-V": 1.0, "PBE0-D3(BJ)": 0.95, "r²SCAN-D4": 0.95, "B2GP-PLYP-D3(BJ)": 1.01, "CCSD(T)": 1.0}, {"member": "MoO(NH2)", "note": "In the reference determinant of B2GP-PLYP-D3(BJ), MoO(NH2)⁻ is a mixture of spins (⟨S²⟩ is 2.26, against 2.00 for a pure triplet), which makes B2GP-PLYP-D3(BJ) less sure.", "ωB97M-V": 0.94, "PBE0-D3(BJ)": 0.71, "r²SCAN-D4": 0.65, "B2GP-PLYP-D3(BJ)": 0.82, "CCSD(T)": 0.95}, {"member": "WO(NH2)", "note": "The methods disagree on the spin of WO(NH2)⁻: the singlet is lower in r²SCAN-D4, by up to 0.02 eV. The relaxed WO(NH2)⁻ is taken as the triplet in every method.", "ωB97M-V": 1.34, "PBE0-D3(BJ)": 1.08, "r²SCAN-D4": 0.96, "B2GP-PLYP-D3(BJ)": 1.24, "CCSD(T)": 1.31}, {"member": "ReO(NH2)", "note": "The quartet of ReO(NH2)⁻ lies too close to its doublet to be sure of its spin.", "ωB97M-V": 1.4, "PBE0-D3(BJ)": 1.33, "r²SCAN-D4": 1.3, "B2GP-PLYP-D3(BJ)": 1.44, "CCSD(T)": 1.51}], "agreement": {"margin": 0.05, "all methods": {"on_each_member's_sign": {"agree": 6, "disagree": 0}, "on_each_pair's_order": {"agree": 8, "disagree": 2, "too_close_to_tell": 5}}, "PBE0-D3(BJ) against ωB97M-V": {"on_each_member's_sign": {"agree": 6, "disagree": 0}, "on_each_pair's_order": {"agree": 11, "disagree": 1, "too_close_to_tell": 3}, "mean_difference": -0.08, "mean_absolute_difference_as_percent_of_the_mean_size": 10.8, "mean_absolute_difference_in_changes_between_members_as_percent_of_their_mean_size": 74.8}, "r²SCAN-D4 against ωB97M-V": {"on_each_member's_sign": {"agree": 6, "disagree": 0}, "on_each_pair's_order": {"agree": 9, "disagree": 2, "too_close_to_tell": 4}, "mean_difference": -0.11, "mean_absolute_difference_as_percent_of_the_mean_size": 14.9, "mean_absolute_difference_in_changes_between_members_as_percent_of_their_mean_size": 103.7}, "B2GP-PLYP-D3(BJ) against ωB97M-V": {"on_each_member's_sign": {"agree": 6, "disagree": 0}, "on_each_pair's_order": {"agree": 13, "disagree": 0, "too_close_to_tell": 2}, "mean_difference": -0.0433, "mean_absolute_difference_as_percent_of_the_mean_size": 5.3, "mean_absolute_difference_in_changes_between_members_as_percent_of_their_mean_size": 34.6}, "CCSD(T) against ωB97M-V": {"on_each_member's_sign": {"agree": 6, "disagree": 0}, "on_each_pair's_order": {"agree": 11, "disagree": 0, "too_close_to_tell": 4}, "mean_difference": 0.045, "mean_absolute_difference_as_percent_of_the_mean_size": 4.8, "mean_absolute_difference_in_changes_between_members_as_percent_of_their_mean_size": 33.1}}}, {"quantity": "the peak of the total cross section for ionisation by electrons, in Å²", "methods_and_checks": ["The binary-encounter-Bethe (BEB) model, on PySCF's Hartree–Fock orbitals with its threshold moved to DFT's ionisation energy, or on G₀W₀'s levels from ωB97X-D3(BJ). Both have core potentials beyond Ne. On 1 measured peak cross section of a transition metal's compound, BEB on Hartree–Fock's levels is off by 0.30 Å² (2.0%), but that is too few to judge."], "members": [{"member": "VO(NH2)", "BEB on Hartree–Fock's levels": 7.77, "BEB on G₀W₀'s levels": 9.06}, {"member": "NbO(NH2)", "BEB on Hartree–Fock's levels": 8.81, "BEB on G₀W₀'s levels": 10.4}, {"member": "TaO(NH2)", "note": "In ωB97M-V, TaO(NH2) is a mixture of spins (⟨S²⟩ is 0.21, against 0.00 for a pure singlet), and no energy is corrected for that.", "BEB on Hartree–Fock's levels": 8.98, "BEB on G₀W₀'s levels": 10.1}, {"member": "MoO(NH2)", "BEB on Hartree–Fock's levels": 8.53, "BEB on G₀W₀'s levels": 10.1}, {"member": "WO(NH2)", "BEB on Hartree–Fock's levels": 8.66, "BEB on G₀W₀'s levels": 10.2}, {"member": "ReO(NH2)", "BEB on Hartree–Fock's levels": 8.91, "BEB on G₀W₀'s levels": 10.5}], "agreement": {"BEB on G₀W₀'s levels against BEB on Hartree–Fock's levels": {"on_each_member's_sign": {"agree": 6, "disagree": 0}, "on_each_pair's_order": {"agree": 11, "disagree": 3, "too_close_to_tell": 1}, "mean_difference": 1.45, "mean_absolute_difference_as_percent_of_the_mean_size": 16.8, "mean_absolute_difference_in_changes_between_members_as_percent_of_their_mean_size": 44.7}}}, {"quantity": "the mean static electronic polarisability, in Å³", "methods_and_checks": ["ωB97M-V without its VV10 term, in PySCF, with all electrons in x2c-TZVPPall and diffuse functions. The polarisability is the electronic part alone, from the dipole in small static fields. The check that follows covers only the members that are marked as within it. On 16 measured polarisabilities (of hydrides, halides, three metallocenes and OsO4), ωB97M-V is off by a mean of 0.31 Å³ (3.6%), which passes the limit of 6% that was set beforehand, as do its trends."], "members": [{"member": "VO(NH2)", "ωB97M-V": 7.51}, {"member": "NbO(NH2)", "ωB97M-V": 11.7}, {"member": "TaO(NH2)", "note": "In ωB97M-V, TaO(NH2) is a mixture of spins (⟨S²⟩ is 0.21, against 0.00 for a pure singlet), and no energy is corrected for that.", "ωB97M-V": 11.8}, {"member": "MoO(NH2)", "ωB97M-V": 9.18}, {"member": "WO(NH2)", "ωB97M-V": 8.68}, {"member": "ReO(NH2)", "ωB97M-V": 9.23}]}]}